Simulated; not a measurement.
{"material": "amorphous Ta₆₀Hf₄₀ oxide", "family": "amorphous high-κ oxides", "design": {"base": "Ta", "second": "Hf", "second_percent": 40, "third": null, "third_percent": 0, "fourth": null, "fourth_percent": 0, "nitrogen": 0}, "nominal_atomic_percent": {"Hf": 12.12, "O": 69.7, "Ta": 18.18}, "method": "One cell of this glass, which learned potentials quenched from the melt and DFT then relaxed. One cell's values scatter about the glass's. Springs kept the hot anions from pairing. So fast a quench leaves more disorder than a real glass has, and the composition may really crystallise or unmix. VASP then calculated the cells in r²SCAN+rVV10 at one k-point, without spin. A cell counts as relaxed if no force is over 0.15 eV/Å. A learned potential proposes how the ions follow a strain or a field, and directions in which it slides are pinned. That can leave one cell's modulus a fifth too high. The moduli are Voigt's averages, an upper bound. Neighbours are counted within 1.32 times the cation's usual distance to its three nearest anions, and their means are over the cations. The mean bond length averages each kind of bond's median. The formation energy is from the elements' crystals and molecules, whose runs had their own cutoff and k-meshes, with no correction. The electrons' responses are plain r²SCAN's. The spectrum is of independent electrons on a finer mesh, with the empty bands raised by HSE06's shift. Tauc's line is fitted where α is 30,000 to 200,000 per cm, and no gap is given where it ends well below the cells' lowest transitions. The index is at 633 nm, from ε∞ in a finite field, with that spectrum's dispersion.", "check_against_measurements": {"summary": "Against measurements on dense films and bulk glasses of oxides and oxynitrides, this method's mean error, and its root-mean-square error in a change, were: density 1% low and 5% (45 cases); Young's modulus 18% low and 21% (29 cases); index 1% high and 3% (34 cases); dielectric constant κ 3% low and 37% (76 cases); Tauc gap 13% low and 23% (31 cases, and 1 with no value). Over amorphous materials of all sorts, they were 1% high and 2% for 50 bond lengths, and 1% high and 13% for 53 coordination numbers. No formation energy or thermal conductivity was compared.", "properties": {"density": {"bar": "met", "least_change_taken_as_resolved": "12%"}, "Young's modulus": {"bar": "missed, with an error in a change of 21% (23% among films), against a bar of 11% and 64% for predicting no change", "least_change_taken_as_resolved": "26%"}, "refractive index": {"bar": "missed, with an error in a change of 4.1% among films, against a bar of 3.5% and 19% for predicting no change", "least_change_taken_as_resolved": "7%"}, "dielectric constant κ": {"bar": "missed, with an error in a change of 37% (45% among films), against a bar of 15% and 90% for predicting no change", "least_change_taken_as_resolved": "57%"}, "Tauc gap": {"bar": "missed, with an error in a change of 23%, against a bar of 9% and 39% for predicting no change", "least_change_taken_as_resolved": "26%"}, "mean bond length": {"bar": "missed, with an error in a change of 2.7% among films, against a bar of 2% and 22% for predicting no change", "least_change_taken_as_resolved": "4%"}, "mean coordination number": {"bar": "missed, with an error in a change of 13% (15% among films), against a bar of 10% and 69% for predicting no change", "least_change_taken_as_resolved": "17%"}}}, "atoms_in_the_cell": {"Hf": 12, "O": 69, "Ta": 18}, "density_g_per_cm3": 8.32, "mean_coordination": 5.9, "mean_bond_length_angstrom": 2.017, "formation_energy_ev_per_atom": -3.283, "failures": ["It gave no elastic constants. They came out unstable, which this method's noise can cause."], "structure_from_the_learned_potential": {"cubic_cell_side_angstrom": 10.971, "positions_angstrom": {"Hf": [[9.236, 5.335, 8.211], [10.221, 8.829, 6.945], [0.26, 3.672, 0.461], [2.562, 7.88, 8.347], [10.66, 0.72, 1.542], [3.835, 3.255, 9.819], [6.794, 2.642, 8.182], [5.599, 8.435, 3.53], [2.834, 0.374, 3.402], [7.911, 8.126, 9.244], [4.106, 0.05, 8.264], [9.972, 1.207, 7.013]], "O": [[10.59, 4.267, 9.628], [9.75, 3.323, 7.401], [10.542, 1.774, 5.176], [3.35, 1.528, 7.076], [1.993, 6.642, 1.194], [0.24, 5.559, 7.443], [7.55, 2.866, 10.05], [10.848, 7.942, 1.976], [2.303, 3.994, 8.802], [6.354, 7.082, 8.537], [3.962, 9.64, 3.938], [0.404, 1.698, 10.836], [9.409, 10.446, 5.971], [1.684, 7.859, 4.119], [10.175, 7.91, 5.12], [4.625, 10.319, 10.224], [9.564, 7.381, 8.22], [8.04, 9.175, 7.55], [10.744, 10.484, 8.204], [6.472, 8.589, 10.653], [9.059, 10.622, 2.036], [2.089, 2.227, 4.082], [4.18, 7.245, 4.652], [2.345, 10.007, 8.869], [1.143, 7.782, 9.868], [0.671, 1.767, 8.175], [9.076, 6.286, 3.319], [4.99, 3.884, 8.315], [6.28, 2.728, 6.223], [3.748, 9.079, 7.036], [8.781, 9.528, 10.456], [4.427, 1.6, 4.478], [4.354, 5.148, 10.598], [3.719, 6.368, 7.625], [6.471, 4.135, 4.101], [5.754, 10.79, 7.13], [6.485, 6.548, 3.665], [1.102, 10.959, 2.63], [6.123, 5.776, 5.996], [6.661, 2.112, 2.537], [7.512, 4.711, 1.39], [6.738, 9.161, 4.936], [0.535, 5.228, 4.043], [4.649, 7.151, 1.655], [2.063, 10.57, 5.238], [2.264, 3.958, 0.614], [1.375, 3.478, 6.041], [3.999, 4.294, 5.546], [5.262, 1.557, 9.214], [7.401, 0.771, 4.789], [0.232, 2.696, 2.444], [7.338, 4.64, 8.148], [8.758, 5.736, 6.186], [4.016, 4.799, 2.852], [0.461, 10.225, 0.093], [9.185, 3.834, 4.241], [8.558, 6.371, 10.299], [9.241, 2.388, 1.116], [5.853, 9.6, 1.874], [8.042, 1.111, 7.537], [1.293, 8.331, 6.77], [3.897, 7.729, 9.885], [2.87, 9.156, 1.035], [10.322, 5.291, 1.222], [2.836, 1.33, 9.799], [3.923, 0.69, 1.756], [6.956, 0.591, 0.496], [5.153, 2.751, 0.441], [8.02, 7.926, 1.676]], "Ta": [[6.254, 2.165, 4.427], [2.75, 8.892, 5.383], [4.665, 8.542, 0.329], [7.356, 10.415, 6.237], [0.036, 7.049, 3.729], [1.211, 8.405, 0.637], [8.68, 6.164, 1.211], [5.481, 5.687, 7.742], [0.701, 3.852, 7.895], [3.104, 2.665, 5.645], [7.471, 2.821, 0.927], [7.775, 9.718, 1.024], [0.096, 3.282, 4.229], [3.42, 5.471, 1.17], [5.098, 0.861, 0.345], [4.93, 5.53, 4.366], [1.094, 0.37, 9.483], [8.026, 5.323, 4.595]]}}, "structure_relaxed_by_dft": {"cubic_cell_side_angstrom": 10.908, "positions_angstrom": {"Hf": [[9.178, 5.278, 8.182], [10.155, 8.755, 6.89], [0.198, 3.653, 0.497], [2.485, 7.765, 8.256], [10.604, 0.716, 1.565], [3.827, 3.174, 9.822], [6.734, 2.577, 8.158], [5.628, 8.41, 3.359], [2.812, 0.391, 3.386], [7.834, 8.06, 9.175], [4.068, 0.011, 8.232], [9.926, 1.197, 6.977]], "O": [[10.525, 4.256, 9.586], [9.72, 3.326, 7.345], [10.519, 1.738, 5.147], [3.375, 1.53, 7.073], [1.95, 6.612, 1.242], [0.31, 5.58, 7.433], [7.569, 2.931, 9.976], [10.65, 7.871, 1.896], [2.317, 3.983, 8.81], [6.263, 7.008, 8.502], [3.978, 9.598, 3.839], [0.376, 1.694, 10.774], [9.37, 10.377, 5.926], [1.684, 7.861, 4.041], [10.122, 7.858, 5.068], [4.554, 10.277, 10.203], [9.49, 7.311, 8.175], [7.977, 9.089, 7.464], [10.673, 10.408, 8.151], [6.421, 8.599, 10.56], [9.013, 10.55, 2.059], [2.102, 2.256, 4.063], [4.199, 7.263, 4.607], [2.306, 9.9, 8.815], [1.075, 7.682, 9.795], [0.672, 1.77, 8.124], [9.011, 6.275, 3.326], [4.948, 3.816, 8.302], [6.228, 2.703, 6.19], [3.745, 8.984, 7.019], [8.819, 9.356, 10.424], [4.413, 1.582, 4.455], [4.368, 5.077, 10.592], [3.674, 6.286, 7.524], [6.436, 4.09, 4.029], [5.708, 10.736, 7.059], [6.455, 6.497, 3.631], [1.075, 10.844, 2.656], [6.15, 5.729, 5.938], [6.569, 1.971, 2.458], [7.44, 4.72, 1.422], [6.713, 9.142, 4.816], [0.55, 5.202, 4.013], [4.65, 7.166, 1.661], [2.148, 10.547, 5.247], [2.234, 3.913, 0.643], [1.4, 3.473, 6.018], [4.01, 4.317, 5.573], [5.251, 1.498, 9.229], [7.449, 0.822, 4.761], [0.263, 2.663, 2.436], [7.28, 4.587, 8.068], [8.762, 5.702, 6.169], [3.968, 4.756, 2.864], [0.439, 10.169, 0.106], [9.144, 3.796, 4.235], [8.449, 6.365, 10.29], [9.197, 2.418, 1.135], [5.737, 9.789, 1.746], [7.996, 1.084, 7.504], [1.289, 8.287, 6.68], [3.832, 7.622, 9.793], [2.816, 9.097, 0.996], [10.191, 5.268, 1.244], [2.793, 1.306, 9.703], [3.785, 0.802, 1.71], [7.076, 0.605, 0.369], [5.225, 2.699, 0.458], [7.714, 7.943, 1.824]], "Ta": [[6.234, 2.159, 4.381], [2.803, 8.839, 5.324], [4.586, 8.495, 0.265], [7.319, 10.359, 6.161], [0.048, 7.017, 3.672], [1.146, 8.344, 0.609], [8.571, 6.206, 1.273], [5.444, 5.6, 7.677], [0.733, 3.858, 7.872], [3.141, 2.664, 5.639], [7.41, 2.837, 0.906], [7.748, 9.705, 0.982], [0.146, 3.255, 4.228], [3.37, 5.412, 1.188], [5.158, 0.777, 0.467], [4.911, 5.534, 4.337], [1.074, 0.363, 9.43], [7.987, 5.28, 4.598]]}}, "run_times": ["melt and quench on the learned potential PET-MAD-S 1.6 (with VASP's single points, to correct its pressure), 6 runs (99 atoms): 3,918 to 11,930 s each on 4 vCPUs (AMD EPYC, Intel Xeon).", "r²SCAN+rVV10 relaxation in VASP, 6 runs (99 atoms): 407 to 1,734 s each on 16 vCPUs (AMD EPYC, Intel Xeon).", "r²SCAN response to a field in VASP, 4 runs (99 atoms): 986 to 2,959 s each on 16 vCPUs (AMD EPYC, Intel Xeon).", "r²SCAN+rVV10 force constants in VASP, 4 runs (99 atoms): 573 to 1,323 s each on 16 vCPUs (AMD EPYC, Intel Xeon).", "r²SCAN+rVV10 elastic constants in VASP, 5 runs (99 atoms): 855 to 2,000 s each on 16 vCPUs (AMD EPYC, Intel Xeon).", "HSE06 levels in VASP, 4 runs (99 atoms): 270 to 318 s each on 16 vCPUs (AMD EPYC).", "r²SCAN optical spectrum in VASP, 4 runs (99 atoms): 455 to 3,308 s each on 16 vCPUs (AMD EPYC, Intel Xeon).", "r²SCAN+rVV10 elastic constants in VASP, with no result: 1,733 s on 16 vCPUs (AMD EPYC)."]}